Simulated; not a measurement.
{"material": "amorphous Ti₇₃Hf₂₇ oxide", "family": "amorphous high-κ oxides", "design": {"base": "Ti", "second": "Hf", "second_percent": 27, "third": null, "third_percent": 0, "fourth": null, "fourth_percent": 0, "nitrogen": 0}, "nominal_atomic_percent": {"Hf": 9.0, "O": 66.67, "Ti": 24.33}, "method": "One cell of this glass, which learned potentials quenched from the melt and DFT then relaxed. One cell's values scatter about the glass's. Springs kept the hot anions from pairing. So fast a quench leaves more disorder than a real glass has, and the composition may really crystallise or unmix. VASP then calculated the cells in r²SCAN+rVV10 at one k-point, without spin. A cell counts as relaxed if no force is over 0.15 eV/Å. A learned potential proposes how the ions follow a strain or a field, and directions in which it slides are pinned. That can leave one cell's modulus a fifth too high. The moduli are Voigt's averages, an upper bound. Neighbours are counted within 1.32 times the cation's usual distance to its three nearest anions, and their means are over the cations. The mean bond length averages each kind of bond's median. The formation energy is from the elements' crystals and molecules, whose runs had their own cutoff and k-meshes, with no correction. The electrons' responses are plain r²SCAN's. The spectrum is of independent electrons on a finer mesh, with the empty bands raised by HSE06's shift. Tauc's line is fitted where α is 30,000 to 200,000 per cm, and no gap is given where it ends well below the cells' lowest transitions. The index is at 633 nm, from ε∞ in a finite field, with that spectrum's dispersion.", "check_against_measurements": {"summary": "Against measurements on dense films and bulk glasses of oxides and oxynitrides, this method's mean error, and its root-mean-square error in a change, were: density 1% low and 5% (45 cases); Young's modulus 18% low and 21% (29 cases); index 1% high and 3% (34 cases); dielectric constant κ 3% low and 37% (76 cases); Tauc gap 13% low and 23% (31 cases, and 1 with no value). Over amorphous materials of all sorts, they were 1% high and 2% for 50 bond lengths, and 1% high and 13% for 53 coordination numbers. No formation energy or thermal conductivity was compared.", "properties": {"density": {"bar": "met", "least_change_taken_as_resolved": "12%"}, "Young's modulus": {"bar": "missed, with an error in a change of 21% (23% among films), against a bar of 11% and 64% for predicting no change", "least_change_taken_as_resolved": "26%"}, "refractive index": {"bar": "missed, with an error in a change of 4.1% among films, against a bar of 3.5% and 19% for predicting no change", "least_change_taken_as_resolved": "7%"}, "dielectric constant κ": {"bar": "missed, with an error in a change of 37% (45% among films), against a bar of 15% and 90% for predicting no change", "least_change_taken_as_resolved": "57%"}, "Tauc gap": {"bar": "missed, with an error in a change of 23%, against a bar of 9% and 39% for predicting no change", "least_change_taken_as_resolved": "26%"}, "mean bond length": {"bar": "missed, with an error in a change of 2.7% among films, against a bar of 2% and 22% for predicting no change", "least_change_taken_as_resolved": "4%"}, "mean coordination number": {"bar": "missed, with an error in a change of 13% (15% among films), against a bar of 10% and 69% for predicting no change", "least_change_taken_as_resolved": "17%"}}}, "atoms_in_the_cell": {"Hf": 9, "O": 66, "Ti": 24}, "density_g_per_cm3": 5.431, "youngs_modulus_gpa": 124.658, "mean_coordination": 5.758, "mean_bond_length_angstrom": 1.986, "formation_energy_ev_per_atom": -3.417, "static_dielectric_constant": 25.987, "refractive_index": 2.295, "tauc_gap_ev": 4.159, "bulk_modulus_gpa": 95.327, "shear_modulus_gpa": 48.617, "electronic_dielectric_constant": 4.994, "hse06_gap_between_levels_at_gamma_ev": 3.848, "failures": [], "structure_from_the_learned_potential": {"cubic_cell_side_angstrom": 10.562, "positions_angstrom": {"Hf": [[7.39, 3.715, 10.525], [7.168, 4.128, 6.474], [8.496, 7.468, 6.971], [9.994, 5.325, 5.115], [3.764, 1.563, 1.655], [3.042, 8.627, 1.771], [0.303, 8.071, 3.531], [8.721, 2.177, 3.468], [7.992, 9.531, 4.401]], "O": [[1.511, 7.507, 9.688], [6.043, 2.67, 9.367], [9.681, 6.386, 3.315], [4.256, 10.387, 2.671], [1.471, 1.137, 6.793], [6.371, 7.253, 10.084], [0.979, 5.032, 9.557], [1.436, 7.323, 1.963], [1.097, 1.867, 9.85], [5.752, 4.963, 10.542], [3.748, 0.852, 8.169], [1.382, 9.819, 8.688], [4.055, 6.304, 8.974], [5.291, 4.824, 7.15], [9.838, 8.332, 0.624], [9.311, 0.951, 7.505], [7.607, 0.444, 2.518], [8.031, 0.871, 5.029], [9.034, 3.454, 5.918], [3.147, 8.255, 3.817], [2.89, 3.575, 8.084], [1.132, 6.689, 4.853], [2.186, 8.496, 6.646], [10.042, 5.965, 7.212], [3.539, 2.056, 10.273], [4.605, 8.116, 5.797], [9.188, 8.038, 5.147], [5.416, 5.644, 2.722], [10.034, 8.861, 7.539], [9.982, 1.092, 2.272], [7.379, 9.306, 6.396], [7.626, 4.789, 8.454], [8.479, 2.025, 10.133], [6.369, 10.515, 8.351], [4.753, 2.928, 2.593], [4.18, 8.795, 8.462], [0.439, 5.014, 1.54], [2.902, 10.178, 0.386], [3.71, 5.351, 4.828], [6.499, 3.768, 4.579], [10.49, 1.742, 4.617], [1.006, 4.014, 5.816], [5.518, 0.678, 0.626], [10.189, 3.267, 8.241], [9.625, 3.991, 3.567], [3.839, 2.856, 5.629], [2.055, 1.838, 2.575], [7.949, 3.451, 1.89], [8.998, 7.33, 9.111], [6.134, 9.249, 3.792], [7.769, 6.421, 1.567], [6.478, 7.327, 7.611], [8.035, 5.842, 5.755], [9.041, 4.901, 10.521], [1.303, 9.71, 2.51], [9.902, 10.408, 10.105], [7.513, 9.335, 0.695], [2.845, 0.32, 4.745], [2.696, 6.146, 6.979], [3.529, 6.769, 0.944], [2.787, 4.379, 0.578], [0.474, 9.745, 4.913], [9.224, 9.095, 2.857], [4.945, 0.028, 6.029], [6.728, 2.214, 6.94], [5.199, 8.368, 1.54]], "Ti": [[5.793, 5.925, 8.815], [1.704, 5.915, 0.642], [2.902, 6.987, 5.287], [10.504, 8.643, 9.455], [0.111, 2.596, 6.306], [9.837, 1.538, 9.2], [4.371, 9.605, 4.531], [8.067, 7.553, 0.237], [5.347, 6.468, 1.13], [7.556, 0.697, 6.932], [5.294, 1.156, 9.365], [1.081, 0.689, 3.501], [5.523, 8.944, 7.247], [9.264, 5.081, 2.042], [0.875, 9.758, 6.681], [3.563, 4.453, 6.661], [9.808, 4.989, 8.765], [3.387, 1.234, 6.263], [6.101, 9.968, 1.857], [2.146, 3.503, 9.727], [2.402, 0.526, 9.48], [4.993, 4.248, 3.781], [2.836, 7.55, 8.327], [9.137, 10.178, 1.347]]}}, "structure_relaxed_by_dft": {"cubic_cell_side_angstrom": 10.523, "positions_angstrom": {"Hf": [[7.364, 3.696, 10.495], [7.158, 4.096, 6.455], [8.452, 7.432, 6.939], [9.978, 5.337, 5.081], [3.706, 1.546, 1.646], [3.051, 8.592, 1.757], [0.321, 8.062, 3.504], [8.518, 2.306, 3.602], [7.975, 9.504, 4.402]], "O": [[1.518, 7.518, 9.659], [5.985, 2.697, 9.344], [9.649, 6.389, 3.268], [4.24, 10.363, 2.679], [1.481, 1.161, 6.745], [6.301, 7.249, 10.041], [1.001, 5.044, 9.505], [1.438, 7.303, 1.93], [1.092, 1.865, 9.812], [5.741, 4.962, 10.521], [3.753, 0.824, 8.127], [1.33, 9.836, 8.645], [3.998, 6.218, 8.941], [5.284, 4.81, 7.086], [9.777, 8.292, 0.619], [9.275, 0.937, 7.481], [7.541, 0.47, 2.578], [7.957, 0.865, 5.072], [9.007, 3.436, 5.873], [3.138, 8.22, 3.79], [2.879, 3.506, 8.008], [1.147, 6.654, 4.796], [2.128, 8.444, 6.62], [10.002, 5.939, 7.162], [3.515, 2.045, 10.217], [4.555, 8.089, 5.809], [9.191, 7.994, 5.129], [5.465, 5.556, 2.774], [9.984, 8.824, 7.512], [9.867, 1.147, 2.272], [7.357, 9.249, 6.393], [7.612, 4.75, 8.415], [8.424, 2.002, 10.087], [6.337, 10.443, 8.361], [4.737, 2.908, 2.572], [4.133, 8.743, 8.448], [0.453, 4.993, 1.522], [2.92, 10.152, 0.383], [3.739, 5.314, 4.778], [6.651, 3.541, 4.481], [10.375, 1.758, 4.617], [1.038, 4.015, 5.761], [5.497, 0.711, 0.649], [10.169, 3.267, 8.202], [9.604, 4.005, 3.544], [3.933, 2.845, 5.548], [2.024, 1.858, 2.596], [7.879, 3.458, 1.896], [8.969, 7.27, 9.071], [6.12, 9.194, 3.8], [7.695, 6.421, 1.544], [6.446, 7.284, 7.593], [7.983, 5.813, 5.711], [9.011, 4.881, 10.488], [1.29, 9.692, 2.463], [9.855, 10.375, 10.08], [7.473, 9.337, 0.706], [2.889, 0.272, 4.788], [2.693, 6.098, 6.917], [3.558, 6.715, 0.97], [2.787, 4.331, 0.57], [0.449, 9.768, 4.859], [9.197, 9.086, 2.846], [5.003, 0.03, 6.028], [6.682, 2.204, 6.966], [5.196, 8.331, 1.574]], "Ti": [[5.747, 5.889, 8.8], [1.738, 5.89, 0.646], [2.921, 6.935, 5.232], [10.463, 8.617, 9.41], [0.155, 2.589, 6.27], [9.8, 1.532, 9.159], [4.362, 9.572, 4.535], [8.009, 7.555, 0.214], [5.386, 6.448, 1.193], [7.505, 0.682, 6.941], [5.275, 1.162, 9.354], [0.896, 0.738, 3.375], [5.507, 8.903, 7.248], [9.242, 5.076, 2.023], [0.858, 9.737, 6.635], [3.554, 4.417, 6.603], [9.775, 4.99, 8.732], [3.433, 1.234, 6.234], [6.076, 9.963, 1.892], [2.128, 3.493, 9.665], [2.415, 0.525, 9.428], [5.059, 4.143, 3.796], [2.817, 7.495, 8.275], [9.088, 10.172, 1.347]]}}, "run_times": ["melt and quench on the learned potential PET-MAD-S 1.6 (with VASP's single points, to correct its pressure), 6 runs (99 to 102 atoms): 4,792 to 8,827 s each on 4 vCPUs (AMD EPYC, Intel Xeon).", "r²SCAN+rVV10 relaxation in VASP, 6 runs (99 to 102 atoms): 364 to 2,160 s each on 16 vCPUs (AMD EPYC, Intel Xeon).", "r²SCAN response to a field in VASP, 4 runs (99 to 102 atoms): 1,251 to 1,629 s each on 16 vCPUs (AMD EPYC).", "r²SCAN+rVV10 force constants in VASP, 4 runs (99 to 102 atoms): 734 to 1,668 s each on 16 vCPUs (AMD EPYC, Intel Xeon).", "r²SCAN+rVV10 elastic constants in VASP, 6 runs (99 to 102 atoms): 917 to 2,945 s each on 16 vCPUs (AMD EPYC, Intel Xeon).", "HSE06 levels in VASP, 4 runs (99 to 102 atoms): 288 to 509 s each on 16 vCPUs (AMD EPYC, Intel Xeon).", "r²SCAN optical spectrum in VASP, 4 runs (99 to 102 atoms): 940 to 1,114 s each on 16 vCPUs (AMD EPYC, Intel Xeon)."]}